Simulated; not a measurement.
{"formula": "SrSnO3", "space_group": "I4/mcm", "property": "point defect", "of": {"defect": "Sn vacancy"}, "method": {"name": "HSE06 supercell at one k-point, with the atoms held where r²SCAN left them after a search in PBEsol, and corrected for its size", "program": "VASP 6.6.1, with our DFT code for the band gap and the permittivities, and pydefect 0.10.1 for the correction", "known_error": "This sort of defect wasn't checked systematically, but donors' levels deeper than 0.1 eV were 0.3 eV from measured ones on average, and anion vacancies' 0.5 eV; it binds localised holes less deeply than our study in r²SCAN, by up to 2 eV in the widest gaps."}, "notes": ["Charges from +4 to −4 were calculated, in a supercell of 60 atoms whose images lie 9.9 Å apart. There, at one mean-value k-point, away from Γ, VASP relaxed 81 defect structures with PBEsol, and then, with r²SCAN, the best at each charge that the defect held. A relaxation stops, often at its first step in the second functional, once it is predicted to gain under 4 meV more in the first or 8 meV in the second, and that gain is counted. One that runs out of steps may have up to 50 meV left. The size correction (after Kumagai and Oba) uses a static permittivity of 15.2 to 18.8 by axis.", "The remaining notes are on the crystal's structure and ground state.", "A real form can lie above another if it is made at high pressure or temperature. DFT can also misrank two forms, as r²SCAN puts rutile above anatase, and hcp Co above bcc.", "The gap in r²SCAN is typically 20 to 30% too narrow, by our tests."], "caution": "Some of these results are doubtful; see the notes after them.", "values": {"stable_charges": null, "transition_levels": null}, "structure": {"cell": {"a": 5.675, "c": 8.225}, "sites": [["Sr", "4b", 0, 0.5, 0.25], ["Sn", "4c", 0, 0, 0], ["O", "4a", 0, 0, 0.25], ["O", "8h", 0.1979, 0.6979, 0]], "relaxed_in": "r²SCAN", "starting_structure": "a calculated one from the Materials Project"}, "ground_state": {"method": "r²SCAN", "program": "our DFT code", "energy_above_hull_meV_per_atom": 7, "magnetic_order": "none"}, "notes_on_the_results": {"notes": ["VASP then ran HSE06 on ten of the defect's structures and on the perfect cell, with the atoms held. Those are the states that were stable in r²SCAN or might become so, and the hybrid hasn't tested any other charge. The valence-band top is the perfect cell's highest level, moved by r²SCAN's step from its k-point to the true top, and the gap of 3.5 eV is HSE06's by our DFT code. These values leave out spin–orbit coupling, which hardly changes the ground state's gap.", "Its levels in HSE06 aren't settled, since not every run finished soundly.", "Counting from the valence-band top, the study from r²SCAN's energies, in the same gap, has (+4/+3) at 0.29 eV; (+3/+1) at 1.25 eV; (+1/0) at 1.27 eV; (0/−1) at 1.78 eV; (−1/−3) at 1.82 eV; (−3/−4) at 1.91 eV. That study's energy at a charge of −3 isn't plain r²SCAN's, whose self-interaction tends to spread a carrier. The trapped hole's energy is taken from its orbital, as calculated in the same structure without that carrier. Not all of that study's levels are settled.", "These further numbers aren't settled. By HSE06's own states, at +4, +3, +2, +1, 0, −1, −2, −3 and −4, (+3/0) lies 1.26 eV above the valence-band top, the metastable (−3/−4) lies 1.53 eV above the valence-band top, (0/−1) lies 1.61 eV below the conduction-band bottom and (−1/−4) lies 1.61 eV below the conduction-band bottom.", "The remaining notes are on the crystal's structure and ground state.", "The crystal lies 7 meV per atom above another structure of this formula, a measured one (COD 9014162) in space group Pnma."]}, "run_times": {"this_property": ["Our DFT code, HSE06 single point with band energies (10 atoms, 75 k-points, bands at 3 k-points): 27 s on 16 vCPUs (AMD EPYC).", "Our DFT code, r²SCAN single point with band energies (10 atoms, 5×5×5 k-mesh, bands at 4 k-points): 6 s on 4 vCPUs (AMD EPYC).", "Our DFT code, r²SCAN DFPT Γ-point phonons, permittivity and Born charges with their ground state (10 atoms, 5×5×5 k-mesh, further k-points of its own for the field's response): 19 s on 16 vCPUs (AMD EPYC).", "pydefect, finite-size charge corrections, 91 runs: 1 to 4 s each on 4 vCPUs, summing to 3.6 min.", "Its runs, timed or not, include those on the perfect crystal, and the semilocal search for the defect's structures."]}}